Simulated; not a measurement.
{"property": "adsorption energy", "adsorbate": "WCl5", "adsorbate_name": "tungsten pentachloride", "adsorbate_formula": "Cl5W", "surface": "θ-TaN(0001), with a full layer of NH in the places of the next N", "series": ["Adsorption of compounds of W on θ-TaN(0001), with a full layer of NH in the places of the next N, changing the ligands", "Adsorption of the compounds MCl5 on θ-TaN(0001), with a full layer of NH in the places of the next N, changing the central atom M", "Adsorption of WCl5 on NHx-ended nitrides, changing the nitride"], "definition": "The energy of the slab with one adsorbate, less those of the relaxed clean slab and the free adsorbate, so that a negative one means binding. It has no zero-point, thermal or spin–orbit term.", "method": "Plane-wave PAW DFT, with a dipole correction and Gaussian smearing of 0.2 eV, extrapolated to none. r²SCAN+rVV10 relaxed the slabs at a cutoff of 570 eV with a shifted 2×2 mesh, and their energies are single points with a shifted 3×3 mesh. rev-vdW-DF2 and vdW-DF2 each relaxed the lowest structure and its references again, with no search of its own (so a looser form may be lower in it) and with the slab scaled to its own lattice, at 510 eV (570 for vdW-DF2). The free adsorbate is in a box, at Γ with 0.01 eV of smearing. The DFT code's cutoffs are the middle of a smooth edge, and its single points have its search for lower electronic states. Its runs with the adsorbate are spin-polarised, with a free moment.", "slab": "The slab was cut from the bulk crystal, with 7 atomic layers, and Ta outermost on both sides. The lowest 3 are held at the bulk's places. Its cell has 48 Ta, 48 N and 12 H, and one adsorbate on one side, which is 1.12 per nm².", "search": "The learned potential PET-MAD with D3 and another learned potential proposed poses from 208 starts and 48 further moves. DFT took a few steps in 10 trials, and went on to relax 5. The search was for the whole molecule, and didn't look for its reactions, whose products may lie much lower. Starts were put in contact, so a barrier may lie between the gas and a structure here.", "known_errors": "This sort of face wasn't checked against measurements. On others r²SCAN+rVV10 mostly bound small adsorbates too strongly, with mean errors of 23% for atoms, radicals and CO on bare metals, 31% for other molecules there and 41% on bare conducting compounds. Against the RPA on its own structures, on Cu, Ru, Mo and TiN, r²SCAN+rVV10 bound molecules more strongly by 0.42 eV on average (44%, in 38 cases), and atoms and radicals by 0.45 eV (12%, in 17). rev-vdW-DF2 did so by 21% and 13%. In 70 random cases, two searches that were at least as thorough as this one differed by over 0.05 eV in five (by up to 1.2 eV, or about 50%), and in a sixth only one of them found a minimum with the molecule whole. So a lower structure is missed in a few per cent or more. In 25 cases, 1.3 to 2 times the area moved the energy by 0.02 eV on average (1%), and 0.19 at most. On ten metallic faces two more held layers moved CO's and O's energies by 0.06 eV on average (2%), and by 0.13 at most.", "notes": ["θ-TaN has the structure of WC, and isn't the usual hexagonal phase, ε. Barrier films are mostly cubic or amorphous. The full, ordered layer is an idealised ending.", "Relaxed again without the adsorbate, the slab ended magnetic, and 0.07 eV below its first state in r²SCAN+rVV10, and the energies count from that lower one."], "doubts": ["Some of these results are doubtful; see the notes after them."], "adsorption_energy_eV": {"r²SCAN+rVV10": -1.49, "rev-vdW-DF2": -1.17, "vdW-DF2": -1.23}, "agreement": "The 3 functionals agree on the sign. They span 0.32 eV, or 21% of r²SCAN+rVV10's value.", "log10_of_the_desorption_rate_per_s": {"about": "Only an estimate, which takes the binding energy for the barrier. Its prefactor of 1e16 per second is assumed, and could be off by two or three powers of ten. Each 0.1 eV of error in the energy is about another, and r²SCAN+rVV10 mostly binds too strongly, so the true rate is probably higher, and may lie outside the range. A reaction may come first.", "150 °C": {"r²SCAN+rVV10": -2, "range_over_the_functionals": [-2, 2]}, "300 °C": {"r²SCAN+rVV10": 3, "range_over_the_functionals": [3, 6]}}, "in_r²SCAN+rVV10": {"geometry": {"about": "A bond here is a distance within 0.4 Å of the sum of two covalent radii, or 0.3 Å with H.", "binding": "No atom of it is within bonding distance of the surface. It accepts 3 hydrogen bonds.", "hydrogen_bonds_ang": [{"surface N–H···Cl": 2.51}, {"surface N–H···Cl": 2.54}, {"surface N–H···Cl": 2.59}], "height_of_its_lowest_Cl_over_the_outermost_N_ang": 2.95, "its_most_changed_bonds_free_and_adsorbed_ang": {"W–Cl": [[2.225, 2.297], [2.31, 2.373], [2.234, 2.297], [2.309, 2.372]]}, "largest_move_in_the_slab_but_for_H_ang": {"N": 0.04}, "shortest_distance_to_its_periodic_images_ang": 5.55}, "parts_of_the_energy_eV": {"straining_the_slab": 0.08, "straining_the_adsorbate": 0.23, "between_its_periodic_images_without_the_slab": -0.01, "joining_the_two_in_those_shapes": -1.79}, "rVV10's_term_within_the_whole_eV": -0.51, "bader_charges_e": {"net_on_the_adsorbate's_atoms": -0.66, "at_its_closest_bonds_before_and_after": {"surface H (which had bonds to 1 N)": [0.35, 0.41], "adsorbate Cl (which had bonds to 1 W)": [-0.42, -0.54]}}, "dipole_of_the_free_adsorbate_debye": 0.58, "work_function_clean_and_covered_eV": [2.88, 5.17], "moments_muB": {"free_adsorbate": 1.0, "clean_slab": -0.63, "slab_with_the_adsorbate": 3.36, "of_which_on_the_adsorbate_by_hirshfeld": 1.74, "largest_on_an_atom_of_the_slab": {"Ta": 0.38}}, "vibrations": {"about": "Harmonic and unscaled. The slab is fixed. Modes against the surface are rough, and those under 100 cm⁻¹ aren't listed.", "free_per_cm": [420, 410, 390, 362, 335, 188, 169, 166, 143, 108], "adsorbed_per_cm": [428, 360, 353, 300, 292, 178, 154, 151, 139, 120], "change_of_zero_point_energy_on_adsorption_eV": 0.0}, "other_relaxed_structures": [{"binding": "Its W is bonded to 1 Ta of the surface; 2 of its Cl are each bonded to 1 Ta of the surface. It accepts 2 hydrogen bonds. Within the slab 3 Ta–N bonds opened.", "closest_bonds": ["adsorbate W (which had bonds to 5 Cl) to surface Ta (which had 6 N among its neighbours), 2.74 Å", "adsorbate Cl (which had bonds to 1 W) to surface Ta (which had 6 N among its neighbours), 2.61 Å"], "moment_muB": 1.57, "energy_from_the_same_zero_eV": -1.21}], "structure": {"about": "In Å, from the slab's nearest atom, with z along the outward normal.", "cell_ang": [[10.15, 0.0, 0.0], [-5.075, 8.79, 0.0], [0.0, 0.0, 32.0]], "adsorbate": ["W 2.56 0.02 2.72", "Cl 4.00 1.86 2.34", "Cl 4.27 -1.31 1.95", "Cl 1.12 -1.83 2.35", "Cl 2.55 0.03 4.93", "Cl 0.86 1.34 1.94"], "nearest_atoms_of_the_slab": ["H 0.00 0.00 0.00", "H 5.03 0.11 -0.01", "H 4.97 -2.86 0.00", "H 2.57 1.62 -0.01", "H 2.47 -1.51 -0.01", "H 0.00 2.99 0.00", "H 4.99 2.93 0.00", "H 0.04 -2.82 0.00", "N -0.03 0.03 -1.01", "N 5.05 0.08 -1.02", "N 2.52 1.54 -1.02", "N 5.02 -2.88 -1.01", "N 2.50 -1.42 -1.02", "N -0.04 2.98 -1.01", "H 2.49 -4.27 0.00", "N 5.03 2.97 -1.01", "N -0.02 -2.86 -1.01", "H 2.53 4.38 0.01", "H 7.60 -1.39 0.01"]}}, "as_the_other_functionals_relaxed_it": {"rev-vdW-DF2": {"lattice_longer_by_percent": 0.3, "binding": "No atom of it is within bonding distance of the surface. It accepts 2 hydrogen bonds.", "distance_from_its_W_to_H_ang": 3.2}, "vdW-DF2": {"lattice_longer_by_percent": 2.7, "binding": "No atom of it is within bonding distance of the surface. It accepts 1 hydrogen bond.", "distance_from_its_Cl_to_H_ang": 2.62}}, "orbital_levels_from_the_vacuum_eV": {"about": "An empty level within 1.2 eV of the vacuum is left out.", "r²SCAN+rVV10": {"free_adsorbate": {"highest_filled": -5.87, "lowest_empty": -5.34}}}, "notes_on_the_results": {"doubts": ["In r²SCAN+rVV10, the DFT code gave the warning unconfirmed_state for the slab with the adsorbate.", "In r²SCAN+rVV10, the DFT code gave the warning unconfirmed_state for the clean slab."]}, "runs_below": "They are those on the slab with its adsorbate, and any that ran out of memory. The references' had like inputs, and are left out with their warnings. The first steps were stopped after six on purpose, which the DFT code can call a failure.", "run_times": ["relaxations with a learned potential, and not DFT (114 atoms): 25 s on one shared H100.", "search for poses with the learned potential PET-MAD-S 1.6.0 and D3 (114 atoms): 901 s on 16 vCPUs (AMD EPYC).", "run in the DFT code that needed more memory, 12 runs: 214 to 1,413 s each on 8 vCPUs (AMD EPYC, Intel Xeon).", "r²SCAN+rVV10 first steps from several poses in the DFT code, 3 runs (114 atoms): 2,972 to 11,767 s each on 16 vCPUs (AMD EPYC, Intel Xeon).", "r²SCAN+rVV10 relaxation, 5 runs (114 atoms): 970 to 2,830 s each on 16 vCPUs (AMD EPYC, Intel Xeon).", "r²SCAN+rVV10 forces at displaced structures, for vibrations, in the DFT code (114 atoms): 5,957 s on 16 vCPUs (AMD EPYC).", "run in the DFT code that needed more memory, 2 runs: 8,104 to 11,659 s each on 16 vCPUs (AMD EPYC, Intel Xeon).", "r²SCAN+rVV10 single point (114 atoms): 3,835 s on 32 vCPUs (AMD EPYC).", "r²SCAN+rVV10 single point (114 atoms): 4,692 s on 16 vCPUs (Intel Xeon).", "rev-vdW-DF2 relaxation (114 atoms): 416 s on 8 vCPUs (AMD EPYC).", "rev-vdW-DF2 single point (114 atoms): 578 s on 16 vCPUs (Intel Xeon).", "vdW-DF2 relaxation (114 atoms): 482 s on 16 vCPUs (Intel Xeon).", "vdW-DF2 single point (114 atoms): 888 s on 16 vCPUs (Intel Xeon)."]}